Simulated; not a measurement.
{"formula": "MgNi3(P2O7)2", "space_group": "P2_1/c", "property": "band gap and magnetic moments under pressure", "method": {"name": "r²SCAN+U (U = 2.4 eV on Ni), from cells of slightly less and more volume with the shape and atoms relaxed, at 0 K", "program": "dft", "known_error": "In our tests of r²SCAN on nine mostly stiff crystals without moments, the gap's dE/d ln V was on average 1.0 eV from the measured one and its dE/dP 7 meV per GPa, though a soft crystal's error per GPa can be many times that, and those tests say nothing of a magnet's slopes."}, "notes": ["The remaining notes are on the crystal's structure and ground state.", "In our tests on oxides of divalent Mn or Ni, the gap in r²SCAN with a U was mostly too narrow, by up to 1.8 eV.", "r²SCAN+U can choose the wrong magnetic order, or give one to a crystal that really has none."], "values": {"gap_slope_with_pressure_meV_per_GPa": 13.3, "gap_slope_with_log_volume_eV": -1.53, "least_direct_gap_slope_with_log_volume_eV": -1.58, "log_moment_slope_with_log_volume": -0.01, "hydrostatic_bulk_modulus_GPa": 115}, "structure": {"cell": {"a": 7.181, "b": 7.33, "c": 9.533, "beta": 113.33}, "sites": [["Mg", "2a", 0, 0, 0], ["Ni", "2b", 0.5, 0, 0], ["Ni", "4e", 0.3191, 0.1295, 0.4798], ["P", "4e", 0.086, 0.0914, 0.6981], ["P", "4e", 0.3655, 0.7029, 0.1855], ["O", "4e", 0.1213, 0.2366, 0.5979], ["O", "4e", 0.1281, 0.5489, 0.8238], ["O", "4e", 0.1597, 0.5989, 0.1565], ["O", "4e", 0.218, 0.1235, 0.8698], ["O", "4e", 0.3026, 0.618, 0.5992], ["O", "4e", 0.4767, 0.5815, 0.1148], ["O", "4e", 0.4717, 0.7123, 0.3587]], "relaxed_in": "r²SCAN+U (U = 2.4 eV on Ni)", "starting_structure": "a calculated one from the Materials Project"}, "ground_state": {"method": "r²SCAN+U", "program": "dft", "energy_above_hull_meV_per_atom": 40, "band_gap_eV": 4.06, "magnetic_order": "antiferromagnetic"}, "notes_on_the_results": {"notes": ["With 2% less and more volume (steps of 0.02 in ln V), and the shape and atoms relaxed, in the same magnetic order, the pressure changes by +2.43 and −2.17 GPa, which is a bulk modulus of 115 GPa. Each 1% of volume changes a by 0.51%, b by 0.31% and c by 0.28%, and the angles too.", "The r²SCAN+U gap changes by +27 meV when squeezed and by −34 meV when stretched, so dE/d ln V is −1.53 eV and dE/dP is 13.3 meV per GPa.", "The least direct gap changes by +28 meV when squeezed and by −36 meV when stretched, so its dE/d ln V is −1.58 eV and its dE/dP is 13.8 meV per GPa.", "The integral of the spin density's size, which is 0.28 μB per atom, changes by +0.01% when squeezed and by −0.01% when stretched, so d ln m/d ln V is −0.01."]}, "run_times": {"this_property": ["r²SCAN+U relaxation in a fixed cell, 9 runs (44 atoms, 90 k-points, spin-polarised): from 2.6 min (2 steps) to 6.9 min (6 steps) on 16 vCPUs (Intel Xeon), summing to 42 min.", "r²SCAN+U single point with band energies, 3 runs (44 atoms, 90 k-points, spin-polarised): from 2.0 min (bands at 56 k-points) to 2.3 min (bands at 58 k-points) on 16 vCPUs (Intel Xeon), summing to 6.3 min.", "Together these used 13 vCPU-hours."]}}